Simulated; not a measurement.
{"formula": "Mg2MnSbO6", "space_group": "P1", "property": "refractive index and optical absorption", "method": {"name": "r²SCAN+U by independent particles, moved to HSE06's gap, without excitons, local fields, phonons or spin–orbit coupling", "program": "dft", "known_error": "We have no test on magnets, and in our tests on 54 other crystals with direct gaps over 1.2 eV, it missed the refractive index measured below the gap by 3% on average."}, "notes": ["In a magnet one shift for all transitions is crude, and those within an ion's own shell, which colour many such crystals, are missing. If p, d or f levels of Sb form a band edge, spin–orbit coupling mixes them, which can brighten a weak or forbidden transition, though not one that parity forbids, and can shrink the spread between polarisations.", "The onsets share the error of HSE06's gap. In our tests on 44 magnetic insulators of 3d metals, HSE06 missed the measured gap, mostly an edge of absorption, by 0.7 eV on average, and was usually too wide.", "The remaining notes are on the crystal's structure and ground state.", "In our tests on oxides, the gap in r²SCAN with a U missed measured ones by 0.5 eV on average, and was about as often too wide as too narrow.", "r²SCAN+U can choose the wrong magnetic order, or give one to a crystal that really has none."], "caution": "Some of these results are doubtful; see the notes after them.", "values": {"refractive_index_at_long_wavelengths": 1.95, "electronic_permittivity": 3.82, "refractive_index_at_589_nm": 2.01, "refractive_index_at_589_nm_by_polarisation": {"at 61° from a": 1.9, "at 21° from c": 2.05, "at 35° from a": 2.08}, "birefringence_at_long_wavelengths": 0.142, "birefringence_at_589_nm": 0.175, "abbe_number": 19, "onset_of_direct_absorption_at_1_per_μm_eV": 2.95, "onset_above_band_gap_eV": 0.02, "onset_of_direct_absorption_at_10_per_μm_eV": 4.21, "direct_absorption_at_589_nm_per_μm": 0, "efficiency_of_an_ideal_solar_cell_0.5_μm_thick_by_direct_absorption_percent": 3.7}, "structure": {"cell": {"a": 5.055, "b": 5.168, "c": 5.387, "alpha": 62.7, "beta": 89.8, "gamma": 61.85}, "sites": [["Mg", "1a", 0, 0, 0], ["Mg", "1a", 0.489, 0.0121, 0.4915], ["Mn", "1a", 0.2791, 0.4364, 0.8679], ["Sb", "1a", 0.7853, 0.427, 0.3775], ["O", "1a", 0.0717, 0.2542, 0.1622], ["O", "1a", 0.1757, 0.2538, 0.6681], ["O", "1a", 0.4016, 0.5271, 0.1578], ["O", "1a", 0.5609, 0.5343, 0.6638], ["O", "1a", 0.6958, 0.8909, 0.1874], ["O", "1a", 0.8801, 0.9565, 0.654]], "relaxed_in": "r²SCAN+U (U = 1.7 eV on Mn)", "starting_structure": "a calculated one from the Alexandria database"}, "ground_state": {"method": "r²SCAN+U", "program": "dft", "energy_above_hull_meV_per_atom": 30, "magnetic_order": "antiferromagnetic"}, "notes_on_the_results": {"notes": ["Every transition is moved up by 1.44 eV, which makes the least direct gap 2.95 eV, as in HSE06. That is also its band gap, to within 0.02 eV.", "The transition across r²SCAN+U's least direct gap is weak: its Kane energy 2|p|²/m is 0.02 eV, as a mean over polarisations. No transition at that point up to 3.0 eV higher has a mean Kane energy of 1 eV.", "Some polarisation reaches 1 per μm at 2.95 eV, but from 3.48 to 4.00 eV none does, and only at 4.16 eV do they all. The first polarisation lies at 39° from b and the last at 61° from a, 60° apart. In between, the strongest absorption falls back to 0.00 per μm, at 3.64 eV.", "Up to 10 eV, the mean ε₂, smoothed, has peaks of 0.44 at 3.1 eV, 2.3 at 4.5 eV and 3.5 at 7.0 eV.", "Sunlight (AM1.5G) offers 2.2 mA/cm² above the band gap of 2.93 eV, of which a film 500 nm thick on a mirror, with no reflection at its front, absorbs 1.5. With only the radiative loss of a perfect absorber with that gap, a film's efficiency would be 3.7%.", "A weaker band lies below the main absorption, and the onset at 1 per μm may be either's.", "The remaining notes are on the crystal's structure and ground state.", "Learned potentials relaxed some other structures of this formula and put them higher, and DFT didn't calculate them, so one may still be lower."]}, "run_times": {"this_property": ["HSE06 single point with band energies (20 atoms, 32 k-points, bands at 1 k-point, spin-polarised): 80 s on 16 vCPUs (AMD EPYC).", "r²SCAN+U single point with independent-particle optics, 2 runs (20 atoms, 196 k-points, spin-polarised): 58 s (1 k-point for the optics, 37 empty bands) and 35 min (61 empty bands) on 16 vCPUs (AMD EPYC).", "Together these used 9.9 vCPU-hours."]}}